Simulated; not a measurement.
{"formula": "Tb4PtGa12", "space_group": "Im-3m", "property": "relaxed structure and formation energy", "method": {"name": "r²SCAN", "program": "our DFT code", "known_error": "On compounds of trivalent lanthanides with 4f in the core in our tests, it missed measured volumes by 1.5% and five formation enthalpies by 0.1 eV per atom on average. Its competing phases and elements may have used one too. Put on one zero, their energies agreed within 0.13 meV per atom in nine of ten, but about one magnetic run in fifty ended in another state."}, "notes": ["A learned potential took the relaxation's first steps, and DFT finished it. No distortion of lower symmetry was looked for, except any that an order of spins or orbitals brings, so the crystal may be unstable against one.", "The values with spin–orbit coupling rest on a further run, with no atom moved. All the others leave it out. The coupling's change in the states at the Fermi level is from a coarse mesh of k-points, which in our tests left it up to 0.06 per eV per atom off.", "The hull is built from a list of measured and predicted phases of these elements, in the same method. Most of those were relaxed by a learned potential and then loosely by DFT, which in a few left the potential's cell as it was.", "The states at the Fermi level are averaged over about 0.1 eV.", "A label such as Ga1 counts that element's sites, in the structure's order.", "The formation energy is relative to hcp Tb (taken without spin, though weak 5d moments would lower it by about 20 meV per atom), fcc Pt and α-Ga.", "Our list of phases has no other structure of this formula, so none was compared.", "Tb is calculated as trivalent, with its 4f electrons held in the core, so their moment and levels are left out. Its PAW file is pslibrary's, regenerated with an added f projector that was set by agreement with VASP.", "Holding 4f in the core leaves false steps in formation energy from one lanthanide to the next. The energy above the hull mostly cancels these steps. A frozen 4f shell overstates the lanthanides' contraction. In our r²SCAN tests against measured cells, insulators' volumes were typically 2% too large with Pr or Nd and 1 to 2% too small with Dy to Tm, against 0.5% too large with Y, La or Lu.", "Its values with spin–orbit coupling are our DFT code's without it, plus the changes that VASP finds in r²SCAN, since our DFT code can't add it with our PAW files that hold 4f electrons in the core."], "values": {"formation_energy_eV_per_atom": -0.692, "energy_above_hull_meV_per_atom": 0, "band_gap_eV": 0.0, "states_at_fermi_level_per_eV_per_atom": 0.19, "unenhanced_sommerfeld_coefficient_mJ_per_K2_per_mol_of_atoms": 0.45, "density_g_per_cm3": 8.8, "volume_Å3_per_atom": 18.51, "magnetic_order_without_4f_moments": "none", "formation_energy_with_spin_orbit_eV_per_atom": -0.686, "band_gap_with_spin_orbit_eV": 0.0, "states_at_fermi_level_with_spin_orbit_per_eV_per_atom": 0.19, "dimensions_of_bonding": 3, "is_polar": false, "nearest_neighbours_Å": {"Pt–Ga": 2.55, "Ga–Ga": 2.75, "Tb–Ga": 3.03}, "neighbours": {"Tb": "12 Ga (6 at 3.03 and 6 at 3.06 Å) [cuboctahedron]", "Pt": "6 Ga at 2.55 Å [octahedron]", "Ga1": "8 Ga (4 at 2.75 and 4 at 3.03 Å) and 4 Tb at 3.03 Å [cuboctahedron]", "Ga2": "1 Pt at 2.55 Å, 4 Ga at 2.75 Å and 4 Tb at 3.06 Å"}, "shortest_distances_of_other_pairs_Å": {"Tb–Pt": 3.71}, "lowest_mixture_of_other_formulas": [{"formula": "Tb4Pt3Ga16", "space_group": "P4/mmm", "share_of_atoms": 0.451, "formation_energy_eV_per_atom": -0.691, "structure_is_from": "Alexandria"}, {"formula": "TbGa3", "space_group": "P6_3/mmc", "share_of_atoms": 0.314, "formation_energy_eV_per_atom": -0.602, "structure_is_from": "the Materials Project"}, {"formula": "TbGa2", "space_group": "P6/mmm", "share_of_atoms": 0.235, "formation_energy_eV_per_atom": -0.785, "structure_is_from": "the Materials Project"}], "energy_above_that_mixture_meV_per_atom": -7}, "structure": {"cell": {"a": 8.57}, "sites": [["Tb", "8c", 0.25, 0.25, 0.25], ["Pt", "2a", 0, 0, 0], ["Ga", "12d", 0.25, 0, 0.5], ["Ga", "12e", 0.2979, 0, 0]], "relaxed_in": "r²SCAN", "before_relaxation": {"source": "a calculated one from the Materials Project", "space_group": "Im-3m", "cell": {"a": 8.569}, "sites": [["Tb", "8c", 0.25, 0.25, 0.25], ["Pt", "2a", 0, 0, 0], ["Ga", "12d", 0.25, 0, 0.5], ["Ga", "12e", 0.2979, 0, 0]]}}, "measured": ["The measured magnetic order is antiferromagnetic, at low temperature (quoted by Williams et al., 2005). The calculation holds the 4f electrons of Tb in the core, and so leaves out their moments.", "The measured Néel temperature is 12 K, by magnetic measurements, on a single crystal (Williams et al., Journal of Solid State Chemistry, 2005). The calculation holds the 4f electrons of Tb in the core, and so leaves out their moments.", "A real order can be non-collinear, or repeat over a longer distance than any of the few arrangements that are calculated."], "notes_on_the_results": {"notes": ["The relaxed crystal is itself among the listed phases, one from the Materials Project, and the Materials Project or the COD lists a sample in its space group.", "No moments survive from a start with parallel spins.", "Its electrons could fill whole bands, but these overlap the next by at least 0.90 eV."]}, "run_times": {"relaxation_and_ground_state": ["The learned potential PET-OMat, first guess at the structure, which DFT may not use (17 atoms): 8 s on 4 vCPUs (AMD EPYC).", "Our DFT code, r²SCAN single point, 4 runs (17 atoms): from 10 s (5×5×5 k-mesh, light settings) to 16 s (7×7×7 k-mesh) on 4 vCPUs (AMD EPYC), summing to 53 s.", "Our DFT code, r²SCAN relaxation (17 atoms, 5×5×5 k-mesh, 5 steps): 11 s on 16 vCPUs (AMD EPYC).", "Our DFT code, r²SCAN single point with band energies (17 atoms, 6×6×6 k-mesh, bands at 47 k-points): 13 s on 16 vCPUs (AMD EPYC)."]}}